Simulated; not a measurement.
{"formula": "C5H8LiNO4", "space_group": "P2_12_12_1", "property": "electric field gradients and quadrupole couplings", "method": {"name": "r²SCAN+rVV10", "program": "dft", "known_error": "In our tests on 74 crystals, 83 quadrupole couplings of various elements lay typically 10% from the measured ones, and within 25% four times in five, though small ones can be far off."}, "notes": ["The gradients are for atoms at rest. Vzz is the tensor's principal value of largest size. A coupling is the size of eQVzz/h, for the isotope's tabulated quadrupole moment Q (Stone, IAEA, INDC(NDS)-0833, 2021). A site's number counts its element's sites in the structure's order.", "Our tests had no ²H, and no ¹⁴N in a molecule. Where water or a CH₃, NH₃ or NH₄ group turns, a measured coupling is an average, and can be far smaller.", "The remaining notes are on the crystal's structure and ground state.", "Another structure of this formula may hold other molecules, as an isomer does, and then isn't a form of the same compound.", "The gap in r²SCAN+rVV10 is typically 20 to 30% too narrow, by our tests."], "caution": "Some of these results are doubtful; see the notes after them.", "structure": {"cell": {"a": 5.19, "b": 7.972, "c": 15.326}, "sites": [["Li", "4a", 0.046, 0.2068, 0.1564], ["C", "4a", 0.0679, 0.933, 0.9456], ["C", "4a", 0.068, 0.7539, 0.9092], ["C", "4a", 0.0821, 0.2666, 0.6775], ["C", "4a", 0.1556, 0.5157, 0.5998], ["C", "4a", 0.233, 0.8778, 0.1978], ["O", "4a", 0.0385, 0.8446, 0.2435], ["O", "4a", 0.2126, 0.9785, 0.6692], ["O", "4a", 0.2377, 0.3539, 0.8985], ["O", "4a", 0.2379, 0.3504, 0.0782], ["N", "4a", 0.2213, 0.4242, 0.669], ["H", "4a", 0.0518, 0.7738, 0.7672], ["H", "4a", 0.0321, 0.1686, 0.5466], ["H", "4a", 0.0496, 0.9428, 1.0162], ["H", "4a", 0.0748, 0.4017, 0.8782], ["H", "4a", 0.1473, 0.53, 0.2127], ["H", "4a", 0.2402, 1.004, 0.9267], ["H", "4a", 0.2599, 0.7036, 0.8979], ["H", "4a", 0.2221, 0.3395, 0.9615]], "relaxed_in": "r²SCAN+rVV10", "starting_structure": "a measured one from the Crystallography Open Database"}, "values": {"sites": {"Li": {"Vzz_1e21_V_per_m2": -0.068, "asymmetry": 0.76, "isotope": "7Li", "quadrupole_coupling_size_MHz": 0.066, "highest_NQR_line_MHz": 0.036}, "C1": {"Vzz_1e21_V_per_m2": 0.79, "asymmetry": 0.78}, "C2": {"Vzz_1e21_V_per_m2": 1.21, "asymmetry": 0.84}, "C3": {"Vzz_1e21_V_per_m2": 2.89, "asymmetry": 0.36}, "C4": {"Vzz_1e21_V_per_m2": 3.88, "asymmetry": 0.46}, "C5": {"Vzz_1e21_V_per_m2": 3.98, "asymmetry": 0.3}, "O1": {"Vzz_1e21_V_per_m2": -12.5, "asymmetry": 0.59, "isotope": "17O", "quadrupole_coupling_size_MHz": 7.71, "highest_NQR_line_MHz": 2.18}, "O2": {"Vzz_1e21_V_per_m2": -12.4, "asymmetry": 0.6, "isotope": "17O", "quadrupole_coupling_size_MHz": 7.65, "highest_NQR_line_MHz": 2.16}, "O3": {"Vzz_1e21_V_per_m2": -13.8, "asymmetry": 0.81, "isotope": "17O", "quadrupole_coupling_size_MHz": 8.56, "highest_NQR_line_MHz": 2.34}, "O4": {"Vzz_1e21_V_per_m2": -12.8, "asymmetry": 0.69, "isotope": "17O", "quadrupole_coupling_size_MHz": 7.95, "highest_NQR_line_MHz": 2.21}, "N": {"Vzz_1e21_V_per_m2": -6.41, "asymmetry": 0.36, "Vzz_axis": "at 89° to the line to its nearest atom, an H", "isotope": "14N", "quadrupole_coupling_size_MHz": 3.17, "highest_NQR_line_MHz": 2.66}, "H1": {"Vzz_1e21_V_per_m2": 2.6, "asymmetry": 0.03, "isotope": "2H", "quadrupole_coupling_size_MHz": 0.179, "highest_NQR_line_MHz": 0.136}, "H2": {"Vzz_1e21_V_per_m2": 2.77, "asymmetry": 0.02, "isotope": "2H", "quadrupole_coupling_size_MHz": 0.191, "highest_NQR_line_MHz": 0.144}, "H3": {"Vzz_1e21_V_per_m2": 2.76, "asymmetry": 0.03, "isotope": "2H", "quadrupole_coupling_size_MHz": 0.19, "highest_NQR_line_MHz": 0.144}, "H4": {"Vzz_1e21_V_per_m2": 3.45, "asymmetry": 0.13, "isotope": "2H", "quadrupole_coupling_size_MHz": 0.239, "highest_NQR_line_MHz": 0.187}, "H5": {"Vzz_1e21_V_per_m2": 3.03, "asymmetry": 0.16, "isotope": "2H", "quadrupole_coupling_size_MHz": 0.209, "highest_NQR_line_MHz": 0.165}, "H6": {"Vzz_1e21_V_per_m2": 2.67, "asymmetry": 0.01, "isotope": "2H", "quadrupole_coupling_size_MHz": 0.184, "highest_NQR_line_MHz": 0.139}, "H7": {"Vzz_1e21_V_per_m2": 2.82, "asymmetry": 0.02, "isotope": "2H", "quadrupole_coupling_size_MHz": 0.195, "highest_NQR_line_MHz": 0.147}, "H8": {"Vzz_1e21_V_per_m2": 3.56, "asymmetry": 0.12, "isotope": "2H", "quadrupole_coupling_size_MHz": 0.246, "highest_NQR_line_MHz": 0.192}}}, "ground_state": {"method": "r²SCAN+rVV10", "program": "dft", "energy_above_hull_meV_per_atom": 94, "magnetic_order": "none"}, "notes_on_the_results": {"notes": ["By Löwdin's projections, N's p orbital along the axis of Vzz holds 1.57 electrons, and the two across it 1.24 each on average. These counts move charge from anions to cations, so they compare only between sites with like neighbours, and to about 0.03 electron. In our tests such counts followed large changes of a gradient, but not always those of about 10%.", "Where the asymmetry is near 1, Vzz's sign and axis say little.", "The remaining notes are on the crystal's structure and ground state.", "Its volume ends 6% smaller than in the measured structure from which it began. The calculation leaves out thermal and zero-point expansion.", "Another structure of this formula, a measured one (COD 7204677) in space group P1, lies 9 meV per atom below the crystal."]}, "run_times": {"this_property": ["r²SCAN+rVV10 single point with electric field gradients (76 atoms, 64 k-points): 38 s on 16 vCPUs (AMD EPYC).", "r²SCAN+rVV10 single point (76 atoms, 64 k-points): 49 s on 16 vCPUs (AMD EPYC).", "Together these used 23 vCPU-minutes."]}}